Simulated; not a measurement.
{"formula": "KBa4B3N6", "space_group": "Im-3m", "property": "relaxed structure and formation energy", "method": {"name": "r²SCAN", "program": "dft", "known_error": "On compounds other than oxides and halides in our tests, it missed measured formation enthalpies by 0.06 eV per atom and volumes by 1.6% on average. Its competing phases and elements may have used any of our builds. Put on one zero, their energies agreed within 0.13 meV per atom in nine of ten, but about one magnetic run in fifty ended in another state."}, "notes": ["A learned potential took the relaxation's first steps, and DFT finished it. No distortion of lower symmetry was looked for, except any that an order of spins or orbitals brings, so the crystal may be unstable against one.", "The hull is built from a list of measured and predicted phases of these elements, in the same method. Most of those were relaxed by a learned potential and then loosely by DFT, which in a few left the potential's cell as it was.", "The formation energy is relative to bcc K, bcc Ba, α-rhombohedral B and N₂ molecules.", "Our list of phases has no other structure of this formula, so none was compared.", "The gap in r²SCAN is typically 20 to 30% too narrow, by our tests."], "values": {"formation_energy_eV_per_atom": -1.151, "energy_above_hull_meV_per_atom": 0, "cohesive_energy_eV_per_atom": 5.17, "band_gap_eV": 2.48, "gap_is_direct": false, "least_direct_gap_eV": 2.94, "density_g_per_cm3": 4.49, "volume_Å3_per_atom": 18.63, "magnetic_order": "none", "dimensions_of_bonding": 3, "is_polar": false, "nearest_neighbours_Å": {"B–N": 1.34, "K–N": 2.68, "Ba–N": 2.92}, "neighbours": {"K": "6 N at 2.68 Å [KN₆ octahedron]", "Ba": "6 N at 2.92 Å [BaN₆ octahedron, angles 81 to 99°]", "B": "2 N at 1.34 Å (180° apart)", "N": "1 B at 1.34 Å, 1 K at 2.68 Å and 4 Ba at 2.92 Å"}, "shortest_distances_of_other_pairs_Å": {"K–Ba": 3.49}, "lowest_mixture_of_other_formulas": [{"formula": "Ba3B2N4", "space_group": "P2_12_12_1", "share_of_atoms": 0.857, "formation_energy_eV_per_atom": -1.225, "structure_is_from": "the Materials Project"}, {"formula": "K3BN2", "space_group": "P2_1/c", "share_of_atoms": 0.143, "formation_energy_eV_per_atom": -0.566, "structure_is_from": "the Materials Project"}], "energy_above_that_mixture_meV_per_atom": -20}, "structure": {"cell": {"a": 8.049}, "sites": [["K", "2a", 0, 0, 0], ["Ba", "8c", 0.25, 0.25, 0.25], ["B", "6b", 0, 0.5, 0.5], ["N", "12e", 0.333, 0, 0]], "relaxed_in": "r²SCAN", "before_relaxation": {"source": "a calculated one, made by putting other elements into a structure from the Materials Project or the Crystallography Open Database and relaxing it with the learned potential PET-OMat", "space_group": "Im-3m", "cell": {"a": 8.134}, "sites": [["K", "2a", 0, 0, 0], ["Ba", "8c", 0.25, 0.25, 0.25], ["B", "6b", 0, 0.5, 0.5], ["N", "12e", 0.3335, 0, 0]]}}, "notes_on_the_results": {"notes": ["Through its 6 N, Ba shares edges with 6 Ba, and corners with 6 Ba (Ba–N–Ba 154°). That count leaves out K and B.", "The relaxed crystal is itself among the listed phases, one from OQMD.", "No moments survive from a start with parallel spins.", "The band gap is indirect, from H to Γ. The least direct gap lies at H."]}, "run_times": {"relaxation_and_ground_state": ["The learned potential PET-MAD, first guess at the structure, which DFT may not use (14 atoms): 13 s on 4 vCPUs (AMD EPYC).", "r²SCAN single point, 2 runs (14 atoms): 5 s (32 k-points, spin-polarised) and 5 s (6×6×6 k-mesh) on 4 vCPUs.", "r²SCAN relaxation (14 atoms, 32 k-points, 5 steps): 4 s on 4 vCPUs (AMD EPYC 9R45).", "r²SCAN single point with band energies, 2 runs (14 atoms, 32 k-points): 5 s (bands at 19 k-points) and 7 s (bands at 4 k-points) on 4 vCPUs (Intel Xeon 6975P-C).", "Together these used 2.6 vCPU-minutes."]}}